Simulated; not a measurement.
{"formula": "Li3TaO4", "space_group": "P2/c", "property": "infrared spectrum", "method": {"name": "r²SCAN, from the harmonic vibrations at Γ and the Born charges", "program": "dft", "known_error": "In our tests of r²SCAN on 200 measured infrared and Raman lines of 41 crystals, half of the frequencies were within 1.6% and nine in ten within 7%, soft ones worst, but no intensity was compared with a measurement."}, "notes": ["By symmetry, the optical modes are 34Ag + 38Bg, seen in Raman spectra alone; and 33Au + 36Bu, seen in infrared spectra alone.", "Only a few kinds of bond are examined in naming a mode's motion, so it may also stretch others.", "The lines are at their harmonic, transverse frequencies. Stability away from Γ wasn't calculated. Intensities are areas, averaged over directions and for a mole of the formula as it's written. A relative one has the largest as 100, and is null where symmetry forbids the line. Brackets give the direction of the field that is absorbed. Only the main shares of the kinetic energy are given.", "The values leave out spin–orbit coupling.", "The remaining notes are on the crystal's structure and ground state.", "In a wide-gap oxide of Ti, V, Nb, Ta, Mo or W, the gap in r²SCAN is typically 0 to 15% below the measured edge of absorption, by our tests."], "values": {"infrared_active_lines": 69, "strongest_line_cm-1": 282, "its_intensity_km_per_mol": 580, "total_intensity_km_per_mol": 6087, "highest_polar_longitudinal_frequency_cm-1": 830, "lines": [{"frequency_cm-1": 83, "symmetry": "Bg", "relative_intensity": null, "raman_active": true, "kinetic_energy": "Ta 82%"}, {"frequency_cm-1": 83, "symmetry": "Bu (⊥ b)", "relative_intensity": 0, "raman_active": false, "kinetic_energy": "Ta 82%"}, {"frequency_cm-1": 91, "symmetry": "Au (∥ b)", "relative_intensity": 0, "raman_active": false, "kinetic_energy": "Ta 81%, O 16%"}, {"frequency_cm-1": 94, "symmetry": "Ag", "relative_intensity": null, "raman_active": true, "kinetic_energy": "Ta 81%"}, {"frequency_cm-1": 97, "symmetry": "Bg", "relative_intensity": null, "raman_active": true, "kinetic_energy": "Ta 85%"}, {"frequency_cm-1": 104, "symmetry": "Bu (⊥ b)", "relative_intensity": 1, "raman_active": false, "kinetic_energy": "Ta 87%"}, {"frequency_cm-1": 108, "symmetry": "Bg", "relative_intensity": null, "raman_active": true, "kinetic_energy": "Ta 87%"}, {"frequency_cm-1": 109, "symmetry": "Au (∥ b)", "relative_intensity": 0, "raman_active": false, "kinetic_energy": "Ta 85%"}, {"frequency_cm-1": 111, "symmetry": "Ag", "relative_intensity": null, "raman_active": true, "kinetic_energy": "Ta 90%"}, {"frequency_cm-1": 143, "symmetry": "Ag", "relative_intensity": null, "raman_active": true, "kinetic_energy": "Ta 86%"}, {"frequency_cm-1": 149, "symmetry": "Au (∥ b)", "relative_intensity": 2, "raman_active": false, "kinetic_energy": "Ta 79%"}, {"frequency_cm-1": 152, "symmetry": "Bg", "relative_intensity": null, "raman_active": true, "kinetic_energy": "Ta 79%"}, {"frequency_cm-1": 176, "symmetry": "Bu (⊥ b)", "relative_intensity": 3, "raman_active": false, "kinetic_energy": "Ta 65%, Li 21%"}, {"frequency_cm-1": 178, "symmetry": "Ag", "relative_intensity": null, "raman_active": true, "kinetic_energy": "Ta 81%"}, {"frequency_cm-1": 181, "symmetry": "Bg", "relative_intensity": null, "raman_active": true, "kinetic_energy": "Li 52%, Ta 33%, O 15%"}, {"frequency_cm-1": 186, "symmetry": "Bu (⊥ b)", "relative_intensity": 7, "raman_active": false, "kinetic_energy": "Li 70%, Ta 21%"}, {"frequency_cm-1": 191, "symmetry": "Bg", "relative_intensity": null, "raman_active": true, "kinetic_energy": "Ta 46%, Li 39%, O 15%"}, {"frequency_cm-1": 205, "symmetry": "Bu (⊥ b)", "relative_intensity": 5, "raman_active": false, "kinetic_energy": "Li 58%, O 32%"}, {"frequency_cm-1": 205, "symmetry": "Au (∥ b)", "relative_intensity": 7, "raman_active": false, "kinetic_energy": "Li 74%, O 17%"}, {"frequency_cm-1": 210, "symmetry": "Bg", "relative_intensity": null, "raman_active": true, "kinetic_energy": "Li 56%, O 40%"}, {"frequency_cm-1": 216, "symmetry": "Bu (⊥ b)", "relative_intensity": 18, "raman_active": false, "kinetic_energy": "O 51%, Li 40%"}, {"frequency_cm-1": 216, "symmetry": "Ag", "relative_intensity": null, "raman_active": true, "kinetic_energy": "O 78%, Li 18%"}, {"frequency_cm-1": 220, "symmetry": "Bu (⊥ b)", "relative_intensity": 5, "raman_active": false, "kinetic_energy": "Li 49%, O 45%"}, {"frequency_cm-1": 223, "symmetry": "Bg", "relative_intensity": null, "raman_active": true, "kinetic_energy": "O 71%, Li 22%"}, {"frequency_cm-1": 224, "symmetry": "Au (∥ b)", "relative_intensity": 3, "raman_active": false, "kinetic_energy": "Li 65%, O 33%"}, {"frequency_cm-1": 229, "symmetry": "Ag", "relative_intensity": null, "raman_active": true, "kinetic_energy": "Li 89%"}, {"frequency_cm-1": 235, "symmetry": "Bu (⊥ b)", "relative_intensity": 63, "raman_active": false, "kinetic_energy": "O 59%, Li 39%"}, {"frequency_cm-1": 236, "symmetry": "Au (∥ b)", "relative_intensity": 8, "raman_active": false, "kinetic_energy": "Li 64%, O 32%"}, {"frequency_cm-1": 240, "symmetry": "Bg", "relative_intensity": null, "raman_active": true, "kinetic_energy": "Li 51%, O 45%"}, {"frequency_cm-1": 240, "symmetry": "Au (∥ b)", "relative_intensity": 10, "raman_active": false, "kinetic_energy": "Li 49%, O 48%"}, {"frequency_cm-1": 243, "symmetry": "Bu (⊥ b)", "relative_intensity": 2, "raman_active": false, "kinetic_energy": "O 50%, Li 45%"}, {"frequency_cm-1": 246, "symmetry": "Bg", "relative_intensity": null, "raman_active": true, "kinetic_energy": "O 60%, Li 37%"}, {"frequency_cm-1": 249, "symmetry": "Ag", "relative_intensity": null, "raman_active": true, "kinetic_energy": "Li 81%, O 18%"}, {"frequency_cm-1": 253, "symmetry": "Bu (⊥ b)", "relative_intensity": 29, "raman_active": false, "kinetic_energy": "Li 60%, O 39%"}, {"frequency_cm-1": 257, "symmetry": "Ag", "relative_intensity": null, "raman_active": true, "kinetic_energy": "Li 53%, O 44%"}, {"frequency_cm-1": 258, "symmetry": "Bu (⊥ b)", "relative_intensity": 5, "raman_active": false, "kinetic_energy": "Li 60%, O 40%"}, {"frequency_cm-1": 261, "symmetry": "Au (∥ b)", "relative_intensity": 74, "raman_active": false, "kinetic_energy": "O 59%, Li 37%"}, {"frequency_cm-1": 263, "symmetry": "Bg", "relative_intensity": null, "raman_active": true, "kinetic_energy": "Li 69%, O 29%"}, {"frequency_cm-1": 264, "symmetry": "Au (∥ b)", "relative_intensity": 2, "raman_active": false, "kinetic_energy": "Li 59%, O 38%"}, {"frequency_cm-1": 265, "symmetry": "Ag", "relative_intensity": null, "raman_active": true, "kinetic_energy": "O 50%, Li 49%"}, {"frequency_cm-1": 267, "symmetry": "Bg", "relative_intensity": null, "raman_active": true, "kinetic_energy": "Li 71%, O 26%"}, {"frequency_cm-1": 269, "symmetry": "Ag", "relative_intensity": null, "raman_active": true, "kinetic_energy": "O 59%, Li 38%"}, {"frequency_cm-1": 270, "symmetry": "Au (∥ b)", "relative_intensity": 45, "raman_active": false, "kinetic_energy": "O 65%, Li 30%"}, {"frequency_cm-1": 275, "symmetry": "Bg", "relative_intensity": null, "raman_active": true, "kinetic_energy": "O 59%, Li 39%"}, {"frequency_cm-1": 280, "symmetry": "Bg", "relative_intensity": null, "raman_active": true, "kinetic_energy": "O 56%, Li 41%"}, {"frequency_cm-1": 282, "symmetry": "Ag", "relative_intensity": null, "raman_active": true, "kinetic_energy": "Li 68%, O 32%"}, {"frequency_cm-1": 282, "symmetry": "Bu (⊥ b)", "relative_intensity": 100, "raman_active": false, "kinetic_energy": "O 53%, Li 38%"}, {"frequency_cm-1": 283, "symmetry": "Bu (⊥ b)", "relative_intensity": 40, "raman_active": false, "kinetic_energy": "O 54%, Li 43%"}, {"frequency_cm-1": 286, "symmetry": "Au (∥ b)", "relative_intensity": 22, "raman_active": false, "kinetic_energy": "Li 53%, O 46%"}, {"frequency_cm-1": 290, "symmetry": "Bg", "relative_intensity": null, "raman_active": true, "kinetic_energy": "O 53%, Li 45%"}, {"frequency_cm-1": 293, "symmetry": "Bg", "relative_intensity": null, "raman_active": true, "kinetic_energy": "Li 72%, O 26%"}, {"frequency_cm-1": 293, "symmetry": "Au (∥ b)", "relative_intensity": 14, "raman_active": false, "kinetic_energy": "O 61%, Li 36%"}, {"frequency_cm-1": 294, "symmetry": "Bu (⊥ b)", "relative_intensity": 5, "raman_active": false, "kinetic_energy": "O 82%, Li 16%"}, {"frequency_cm-1": 295, "symmetry": "Ag", "relative_intensity": null, "raman_active": true, "kinetic_energy": "O 66%, Li 32%"}, {"frequency_cm-1": 298, "symmetry": "Bu (⊥ b)", "relative_intensity": 31, "raman_active": false, "kinetic_energy": "Li 59%, O 40%"}, {"frequency_cm-1": 307, "symmetry": "Au (∥ b)", "relative_intensity": 16, "raman_active": false, "kinetic_energy": "O 80%, Li 18%"}, {"frequency_cm-1": 308, "symmetry": "Bu (⊥ b)", "relative_intensity": 35, "raman_active": false, "kinetic_energy": "Li 80%, O 18%"}, {"frequency_cm-1": 309, "symmetry": "Ag", "relative_intensity": null, "raman_active": true, "kinetic_energy": "O 76%, Li 23%"}, {"frequency_cm-1": 309, "symmetry": "Bg", "relative_intensity": null, "raman_active": true, "kinetic_energy": "O 71%, Li 27%"}, {"frequency_cm-1": 314, "symmetry": "Bu (⊥ b)", "relative_intensity": 12, "raman_active": false, "kinetic_energy": "O 64%, Li 34%"}, {"frequency_cm-1": 315, "symmetry": "Ag", "relative_intensity": null, "raman_active": true, "kinetic_energy": "O 78%, Li 21%"}, {"frequency_cm-1": 321, "symmetry": "Au (∥ b)", "relative_intensity": 0, "raman_active": false, "kinetic_energy": "O 67%, Li 32%"}, {"frequency_cm-1": 324, "symmetry": "Ag", "relative_intensity": null, "raman_active": true, "kinetic_energy": "Li 53%, O 46%"}, {"frequency_cm-1": 326, "symmetry": "Au (∥ b)", "relative_intensity": 3, "raman_active": false, "kinetic_energy": "O 69%, Li 30%"}, {"frequency_cm-1": 329, "symmetry": "Bg", "relative_intensity": null, "raman_active": true, "kinetic_energy": "O 51%, Li 48%"}, {"frequency_cm-1": 331, "symmetry": "Bu (⊥ b)", "relative_intensity": 21, "raman_active": false, "kinetic_energy": "Li 62%, O 38%"}, {"frequency_cm-1": 333, "symmetry": "Ag", "relative_intensity": null, "raman_active": true, "kinetic_energy": "O 70%, Li 28%"}, {"frequency_cm-1": 335, "symmetry": "Bg", "relative_intensity": null, "raman_active": true, "kinetic_energy": "O 60%, Li 40%"}, {"frequency_cm-1": 346, "symmetry": "Au (∥ b)", "relative_intensity": 14, "raman_active": false, "kinetic_energy": "Li 76%, O 23%"}, {"frequency_cm-1": 349, "symmetry": "Bu (⊥ b)", "relative_intensity": 11, "raman_active": false, "kinetic_energy": "O 55%, Li 44%"}, {"frequency_cm-1": 351, "symmetry": "Bg", "relative_intensity": null, "raman_active": true, "kinetic_energy": "Li 57%, O 41%"}, {"frequency_cm-1": 354, "symmetry": "Ag", "relative_intensity": null, "raman_active": true, "kinetic_energy": "Li 63%, O 37%"}, {"frequency_cm-1": 355, "symmetry": "Au (∥ b)", "relative_intensity": 0, "raman_active": false, "kinetic_energy": "Li 55%, O 44%"}, {"frequency_cm-1": 357, "symmetry": "Bg", "relative_intensity": null, "raman_active": true, "kinetic_energy": "Li 83%, O 15%"}, {"frequency_cm-1": 361, "symmetry": "Bu (⊥ b)", "relative_intensity": 2, "raman_active": false, "kinetic_energy": "Li 74%, O 25%"}, {"frequency_cm-1": 369, "symmetry": "Bu (⊥ b)", "relative_intensity": 4, "raman_active": false, "kinetic_energy": "Li 80%, O 19%"}, {"frequency_cm-1": 370, "symmetry": "Bg", "relative_intensity": null, "raman_active": true, "kinetic_energy": "Li 66%, O 34%"}, {"frequency_cm-1": 377, "symmetry": "Au (∥ b)", "relative_intensity": 1, "raman_active": false, "kinetic_energy": "Li 74%, O 26%"}, {"frequency_cm-1": 379, "symmetry": "Ag", "relative_intensity": null, "raman_active": true, "kinetic_energy": "Li 77%, O 21%"}, {"frequency_cm-1": 382, "symmetry": "Bg", "relative_intensity": null, "raman_active": true, "kinetic_energy": "Li 80%, O 19%"}, {"frequency_cm-1": 382, "symmetry": "Ag", "relative_intensity": null, "raman_active": true, "kinetic_energy": "Li 66%, O 33%"}, {"frequency_cm-1": 383, "symmetry": "Au (∥ b)", "relative_intensity": 0, "raman_active": false, "kinetic_energy": "Li 70%, O 29%"}, {"frequency_cm-1": 387, "symmetry": "Bu (⊥ b)", "relative_intensity": 1, "raman_active": false, "kinetic_energy": "Li 51%, O 49%"}, {"frequency_cm-1": 389, "symmetry": "Bg", "relative_intensity": null, "raman_active": true, "kinetic_energy": "Li 78%, O 22%"}, {"frequency_cm-1": 393, "symmetry": "Bu (⊥ b)", "relative_intensity": 2, "raman_active": false, "kinetic_energy": "Li 60%, O 39%"}, {"frequency_cm-1": 397, "symmetry": "Ag", "relative_intensity": null, "raman_active": true, "kinetic_energy": "Li 72%, O 27%"}, {"frequency_cm-1": 397, "symmetry": "Au (∥ b)", "relative_intensity": 1, "raman_active": false, "kinetic_energy": "Li 81%, O 17%"}, {"frequency_cm-1": 407, "symmetry": "Bg", "relative_intensity": null, "raman_active": true, "kinetic_energy": "Li 60%, O 38%"}, {"frequency_cm-1": 408, "symmetry": "Ag", "relative_intensity": null, "raman_active": true, "kinetic_energy": "Li 49%, O 49%"}, {"frequency_cm-1": 412, "symmetry": "Bu (⊥ b)", "relative_intensity": 51, "raman_active": false, "kinetic_energy": "O 65%, Li 30%"}, {"frequency_cm-1": 416, "symmetry": "Bu (⊥ b)", "relative_intensity": 11, "raman_active": false, "kinetic_energy": "Li 79%, O 17%"}, {"frequency_cm-1": 417, "symmetry": "Bg", "relative_intensity": null, "raman_active": true, "kinetic_energy": "O 79%, Li 19%"}, {"frequency_cm-1": 425, "symmetry": "Au (∥ b)", "relative_intensity": 2, "raman_active": false, "kinetic_energy": "O 60%, Li 38%"}, {"frequency_cm-1": 429, "symmetry": "Ag", "relative_intensity": null, "raman_active": true, "kinetic_energy": "O 57%, Li 42%"}, {"frequency_cm-1": 431, "symmetry": "Au (∥ b)", "relative_intensity": 2, "raman_active": false, "kinetic_energy": "O 86%"}, {"frequency_cm-1": 444, "symmetry": "Ag", "relative_intensity": null, "raman_active": true, "kinetic_energy": "O 50%, Li 48%"}, {"frequency_cm-1": 448, "symmetry": "Bu (⊥ b)", "relative_intensity": 76, "raman_active": false, "kinetic_energy": "Li 55%, O 44%"}, {"frequency_cm-1": 448, "symmetry": "Bg", "relative_intensity": null, "raman_active": true, "kinetic_energy": "Li 61%, O 36%"}, {"frequency_cm-1": 451, "symmetry": "Au (∥ b)", "relative_intensity": 15, "raman_active": false, "kinetic_energy": "O 53%, Li 46%"}, {"frequency_cm-1": 454, "symmetry": "Ag", "relative_intensity": null, "raman_active": true, "kinetic_energy": "Li 67%, O 29%"}, {"frequency_cm-1": 455, "symmetry": "Bu (⊥ b)", "relative_intensity": 10, "raman_active": false, "kinetic_energy": "Li 55%, O 44%"}, {"frequency_cm-1": 458, "symmetry": "Bg", "relative_intensity": null, "raman_active": true, "kinetic_energy": "Li 85%"}, {"frequency_cm-1": 460, "symmetry": "Au (∥ b)", "relative_intensity": 2, "raman_active": false, "kinetic_energy": "O 67%, Li 29%"}, {"frequency_cm-1": 469, "symmetry": "Ag", "relative_intensity": null, "raman_active": true, "kinetic_energy": "O 66%, Li 31%"}, {"frequency_cm-1": 475, "symmetry": "Bu (⊥ b)", "relative_intensity": 16, "raman_active": false, "kinetic_energy": "Li 50%, O 45%"}, {"frequency_cm-1": 481, "symmetry": "Bg", "relative_intensity": null, "raman_active": true, "kinetic_energy": "O 55%, Li 42%"}, {"frequency_cm-1": 491, "symmetry": "Bg", "relative_intensity": null, "raman_active": true, "kinetic_energy": "O 83%, Li 16%", "motion": "stretches Ta–O"}, {"frequency_cm-1": 497, "symmetry": "Ag", "relative_intensity": null, "raman_active": true, "kinetic_energy": "O 84%, Li 16%", "motion": "stretches Ta–O"}, {"frequency_cm-1": 504, "symmetry": "Bu (⊥ b)", "relative_intensity": 2, "raman_active": false, "kinetic_energy": "O 70%, Li 28%"}, {"frequency_cm-1": 511, "symmetry": "Bg", "relative_intensity": null, "raman_active": true, "kinetic_energy": "Li 52%, O 46%"}, {"frequency_cm-1": 512, "symmetry": "Au (∥ b)", "relative_intensity": 17, "raman_active": false, "kinetic_energy": "O 63%, Li 35%"}, {"frequency_cm-1": 519, "symmetry": "Bg", "relative_intensity": null, "raman_active": true, "kinetic_energy": "O 75%, Li 24%", "motion": "stretches Ta–O"}, {"frequency_cm-1": 520, "symmetry": "Ag", "relative_intensity": null, "raman_active": true, "kinetic_energy": "O 70%, Li 27%", "motion": "stretches Ta–O"}, {"frequency_cm-1": 527, "symmetry": "Au (∥ b)", "relative_intensity": 5, "raman_active": false, "kinetic_energy": "O 67%, Li 32%", "motion": "stretches Ta–O"}, {"frequency_cm-1": 533, "symmetry": "Ag", "relative_intensity": null, "raman_active": true, "kinetic_energy": "O 68%, Li 30%", "motion": "stretches Ta–O"}, {"frequency_cm-1": 537, "symmetry": "Au (∥ b)", "relative_intensity": 0, "raman_active": false, "kinetic_energy": "O 51%, Li 44%"}, {"frequency_cm-1": 539, "symmetry": "Bu (⊥ b)", "relative_intensity": 43, "raman_active": false, "kinetic_energy": "O 80%, Li 15%", "motion": "stretches Ta–O"}, {"frequency_cm-1": 539, "symmetry": "Bu (⊥ b)", "relative_intensity": 8, "raman_active": false, "kinetic_energy": "O 60%, Li 37%", "motion": "stretches Ta–O"}, {"frequency_cm-1": 572, "symmetry": "Bu (⊥ b)", "relative_intensity": 7, "raman_active": false, "kinetic_energy": "O 80%", "motion": "stretches Ta–O"}, {"frequency_cm-1": 576, "symmetry": "Ag", "relative_intensity": null, "raman_active": true, "kinetic_energy": "O 82%", "motion": "stretches Ta–O"}, {"frequency_cm-1": 595, "symmetry": "Au (∥ b)", "relative_intensity": 6, "raman_active": false, "kinetic_energy": "O 89%", "motion": "stretches Ta–O"}, {"frequency_cm-1": 604, "symmetry": "Bg", "relative_intensity": null, "raman_active": true, "kinetic_energy": "O 93%", "motion": "stretches Ta–O"}, {"frequency_cm-1": 612, "symmetry": "Bg", "relative_intensity": null, "raman_active": true, "kinetic_energy": "O 85%", "motion": "stretches Ta–O"}, {"frequency_cm-1": 619, "symmetry": "Au (∥ b)", "relative_intensity": 0, "raman_active": false, "kinetic_energy": "O 87%", "motion": "stretches Ta–O"}, {"frequency_cm-1": 635, "symmetry": "Ag", "relative_intensity": null, "raman_active": true, "kinetic_energy": "O 93%", "motion": "stretches Ta–O"}, {"frequency_cm-1": 653, "symmetry": "Ag", "relative_intensity": null, "raman_active": true, "kinetic_energy": "O 87%", "motion": "stretches Ta–O"}, {"frequency_cm-1": 654, "symmetry": "Bu (⊥ b)", "relative_intensity": 48, "raman_active": false, "kinetic_energy": "O 83%", "motion": "stretches Ta–O"}, {"frequency_cm-1": 680, "symmetry": "Au (∥ b)", "relative_intensity": 67, "raman_active": false, "kinetic_energy": "O 81%", "motion": "stretches Ta–O"}, {"frequency_cm-1": 686, "symmetry": "Bg", "relative_intensity": null, "raman_active": true, "kinetic_energy": "O 80%", "motion": "stretches Ta–O"}, {"frequency_cm-1": 692, "symmetry": "Bu (⊥ b)", "relative_intensity": 9, "raman_active": false, "kinetic_energy": "O 82%", "motion": "stretches Ta–O"}, {"frequency_cm-1": 698, "symmetry": "Ag", "relative_intensity": null, "raman_active": true, "kinetic_energy": "O 87%", "motion": "stretches Ta–O"}, {"frequency_cm-1": 702, "symmetry": "Bg", "relative_intensity": null, "raman_active": true, "kinetic_energy": "O 84%", "motion": "stretches Ta–O"}, {"frequency_cm-1": 703, "symmetry": "Bu (⊥ b)", "relative_intensity": 10, "raman_active": false, "kinetic_energy": "O 87%", "motion": "stretches Ta–O"}, {"frequency_cm-1": 726, "symmetry": "Au (∥ b)", "relative_intensity": 0, "raman_active": false, "kinetic_energy": "O 81%", "motion": "stretches Ta–O"}, {"frequency_cm-1": 726, "symmetry": "Bg", "relative_intensity": null, "raman_active": true, "kinetic_energy": "O 81%", "motion": "stretches Ta–O"}, {"frequency_cm-1": 781, "symmetry": "Au (∥ b)", "relative_intensity": 4, "raman_active": false, "kinetic_energy": "O 99%", "motion": "stretches Ta–O"}, {"frequency_cm-1": 786, "symmetry": "Ag", "relative_intensity": null, "raman_active": true, "kinetic_energy": "O 97%", "motion": "stretches Ta–O"}, {"frequency_cm-1": 790, "symmetry": "Bu (⊥ b)", "relative_intensity": 11, "raman_active": false, "kinetic_energy": "O 97%", "motion": "stretches Ta–O"}, {"frequency_cm-1": 798, "symmetry": "Bg", "relative_intensity": null, "raman_active": true, "kinetic_energy": "O 95%", "motion": "stretches Ta–O"}, {"frequency_cm-1": 805, "symmetry": "Au (∥ b)", "relative_intensity": 2, "raman_active": false, "kinetic_energy": "O 95%", "motion": "stretches Ta–O"}, {"frequency_cm-1": 808, "symmetry": "Ag", "relative_intensity": null, "raman_active": true, "kinetic_energy": "O 94%", "motion": "stretches Ta–O"}]}, "structure": {"cell": {"a": 6.007, "b": 5.983, "c": 12.771, "beta": 103.52}, "sites": [["Li", "2e", 0, 0.109, 0.25], ["Li", "2e", 0, 0.6668, 0.25], ["Li", "2f", 0.5, 0.6199, 0.25], ["Li", "4g", 0.1249, 0.1253, 0.5828], ["Li", "4g", 0.1739, 0.3767, 0.0915], ["Li", "4g", 0.3248, 0.125, 0.9245], ["Ta", "2f", 0.5, 0.0903, 0.25], ["Ta", "4g", 0.3008, 0.3773, 0.4164], ["O", "4g", 0.0928, 0.386, 0.9119], ["O", "4g", 0.0964, 0.1393, 0.4207], ["O", "4g", 0.2595, 0.1136, 0.7451], ["O", "4g", 0.2711, 0.3612, 0.2583], ["O", "4g", 0.4291, 0.3878, 0.5746], ["O", "4g", 0.4352, 0.1413, 0.0919]], "relaxed_in": "r²SCAN", "starting_structure": "a calculated one from the Materials Project"}, "ground_state": {"method": "r²SCAN", "program": "dft", "energy_above_hull_meV_per_atom": 0, "magnetic_order": "none"}, "notes_on_the_results": {"notes": ["The Born charges, as means over directions and each element's atoms, are 1.14 for Li, 5.15 for Ta and −2.14 for O. A line's dipole needn't follow from the mean Born charges, since their principal values run from 0.65 to 1.54 for Li, from 4.18 to 6.41 for Ta and from −3.33 to −1.31 for O."]}, "run_times": {"this_property": ["r²SCAN DFPT Γ-point phonons, permittivity and Born charges with their ground state (48 atoms, 24 k-points, further k-points of its own for the field's response): 2.4 min on 16 vCPUs (AMD EPYC)."]}}